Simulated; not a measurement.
{"material": "amorphous Y₂Zn₂O₅ on GaN", "family": "amorphous insulators on GaN and silicon carbide", "design": {"channel": "GaN", "host": "Zn", "guest": "Y", "share": 0.5, "nitrogen": 0}, "what": "one periodic stack of amorphous Y₂Zn₂O₅ and GaN(0001), with two interfaces", "formula": "Ga120Y26Zn26H18N120O74", "method": "Quenched from the melt with the learned potential PET-MAD, and partly relaxed in r²SCAN with the channel's inner planes held. The barriers use this stack's line-up, HSE06 edges for the channel, and dielectric-dependent PBE0 edges for the vibrating glass. The channel is two mirrored halves, whose backs are capped with hydrogen and face each other across a gap.", "check_against_measurements": {"summary": "Barriers for holes were compared with 18 photoemission values from three groups, mostly of simple oxides on GaN. A change of insulator within one group's values was 0.63 eV off, against 1.03 eV for predicting no change, but among the metal oxides alone it was hardly better than predicting no change. Barriers for electrons failed the same check (1.6 eV off, no better than no change), and oxynitrides, the interface's own dipole and the other properties are unchecked.", "properties": {"barrier for holes": {"bar": "missed, with an error in a change of 0.63 eV, where 0.5 was allowed and predicting no change gives 1.03", "least_change_taken_as_resolved": "0.65 eV"}}, "failed": {"barrier for electrons": "an error in a change of 1.63 eV, against a bar of 0.50 and 1.60 for predicting no change"}}, "known_limit": "Against 12 measured cases on GaN and SiC, ten of this method's conduction edges were within about 0.8 eV, as often high as low. MgO's was about 3 eV too low, and that of an oxide of Al and Ti 1.5 eV too high. So a change in the barrier for electrons between insulators was no better than predicting none.", "caveats": ["By our own rule, a cell is partly crystallised if its cations' strongest Bragg peak is over half a perfect crystal's. Glassy ones have 0.15 to 0.4 of it, and some lie between.", "The hybrid's gaps of these glasses can miss those of real films by about 2 eV either way. Silica's is 9.9 eV against a measured 8.9 (Afanas'ev and Stesmans, 2000), and MgO's barriers on GaN are 2.3 eV for holes and 0.1 for electrons, against a measured 1.2 and 2.8 (Supardan and colleagues, 2019)."], "against_photoemission": "This very pair wasn't compared. In the check's ZnO on GaN, the barrier for holes is 0.71 eV below one group's measured value. This design may miss by another amount.", "quench_ps": 13.8, "partly_crystallised": false, "strongest_bragg_peak_of_the_cations": 0.293, "barriers_ev": {"electrons": -0.087, "holes": 1.469}, "r2scan_gap_at_one_k_point_ev": 2.13, "largest_force_left_ev_angstrom": 0.042, "structure_from_learned_potential": {"lattice_angstrom": [[9.567, 5.524, 0.0], [-9.567, 5.524, 0.0], [0.0, 0.0, 47.18]], "sites_fractional": [["Ga", 0.0025, 0.5074, 0.5959], ["Ga", 0.1714, 0.8334, 0.5936], ["Ga", 0.0008, 0.9953, 0.5948], ["Ga", 0.1664, 0.3289, 0.5937], ["Ga", 0.3352, 0.6653, 0.5937], ["Ga", 0.3394, 0.1654, 0.595], ["Ga", 0.502, 0.4975, 0.5954], ["Ga", 0.6705, 0.8314, 0.5953], ["Ga", 0.5069, 0.9996, 0.5931], ["Ga", 0.6718, 0.3335, 0.596], ["Ga", 0.8383, 0.667, 0.5933], ["Ga", 0.8355, 0.1673, 0.5961], ["N", 0.1702, 0.6665, 0.5804], ["N", 0.3392, 0.0008, 0.5808], ["N", 0.1705, 0.1634, 0.5814], ["N", 0.3355, 0.4963, 0.5813], ["N", 0.5047, 0.8311, 0.5807], ["N", 0.5036, 0.3332, 0.5818], ["N", 0.667, 0.6643, 0.5815], ["N", 0.8346, 0.0, 0.5817], ["N", 0.6719, 0.1681, 0.5809], ["N", 0.8346, 0.4985, 0.5807], ["N", 0.0047, 0.8333, 0.58], ["N", 0.0012, 0.3358, 0.5822], ["Ga", 0.1667, 0.6662, 0.5395], ["Ga", 0.334, 0.0003, 0.5396], ["Ga", 0.1673, 0.1659, 0.5399], ["Ga", 0.3339, 0.4994, 0.5398], ["Ga", 0.5009, 0.833, 0.5396], ["Ga", 0.5007, 0.3334, 0.5402], ["Ga", 0.6664, 0.6664, 0.5399], ["Ga", 0.8333, 0.0003, 0.5402], ["Ga", 0.6679, 0.1674, 0.5398], ["Ga", 0.8334, 0.4993, 0.5398], ["Ga", 0.0007, 0.8336, 0.5393], ["Ga", 0.9996, 0.3338, 0.5404], ["N", 0.0, 0.5, 0.5261], ["N", 0.1667, 0.8333, 0.5261], ["N", 0.0, 0.0, 0.5261], ["N", 0.1667, 0.3333, 0.5261], ["N", 0.3333, 0.6667, 0.5261], ["N", 0.3333, 0.1667, 0.5261], ["N", 0.5, 0.5, 0.5261], ["N", 0.6667, 0.8333, 0.5261], ["N", 0.5, 0.0, 0.5261], ["N", 0.6667, 0.3333, 0.5261], ["N", 0.8333, 0.6667, 0.5261], ["N", 0.8333, 0.1667, 0.5261], ["Ga", 0.0, 0.5, 0.4846], ["Ga", 0.1667, 0.8333, 0.4846], ["Ga", 0.0, 0.0, 0.4846], ["Ga", 0.1667, 0.3333, 0.4846], ["Ga", 0.3333, 0.6667, 0.4846], ["Ga", 0.3333, 0.1667, 0.4846], ["Ga", 0.5, 0.5, 0.4846], ["Ga", 0.6667, 0.8333, 0.4846], ["Ga", 0.5, 0.0, 0.4846], ["Ga", 0.6667, 0.3333, 0.4846], ["Ga", 0.8333, 0.6667, 0.4846], ["Ga", 0.8333, 0.1667, 0.4846], ["N", 0.1667, 0.6667, 0.471], ["N", 0.3333, 1.0, 0.471], ["N", 0.1667, 0.1667, 0.471], ["N", 0.3333, 0.5, 0.471], ["N", 0.5, 0.8333, 0.471], ["N", 0.5, 0.3333, 0.471], ["N", 0.6667, 0.6667, 0.471], ["N", 0.8333, 1.0, 0.471], ["N", 0.6667, 0.1667, 0.471], ["N", 0.8333, 0.5, 0.471], ["N", 0.0, 0.8333, 0.471], ["N", 1.0, 0.3333, 0.471], ["Ga", 0.1667, 0.6667, 0.4296], ["Ga", 0.3333, 1.0, 0.4296], ["Ga", 0.1667, 0.1667, 0.4296], ["Ga", 0.3333, 0.5, 0.4296], ["Ga", 0.5, 0.8333, 0.4296], ["Ga", 0.5, 0.3333, 0.4296], ["Ga", 0.6667, 0.6667, 0.4296], ["Ga", 0.8333, 1.0, 0.4296], ["Ga", 0.6667, 0.1667, 0.4296], ["Ga", 0.8333, 0.5, 0.4296], ["Ga", 0.0, 0.8333, 0.4296], ["Ga", 1.0, 0.3333, 0.4296], ["N", 0.0, 0.5, 0.416], ["N", 0.1667, 0.8333, 0.416], ["N", 0.0, 0.0, 0.416], ["N", 0.1667, 0.3333, 0.416], ["N", 0.3333, 0.6667, 0.416], ["N", 0.3333, 0.1667, 0.416], ["N", 0.5, 0.5, 0.416], ["N", 0.6667, 0.8333, 0.416], ["N", 0.5, 0.0, 0.416], ["N", 0.6667, 0.3333, 0.416], ["N", 0.8333, 0.6667, 0.416], ["N", 0.8333, 0.1667, 0.416], ["Ga", 0.0, 0.5, 0.3745], ["Ga", 0.1667, 0.8333, 0.3745], ["Ga", 0.0, 0.0, 0.3745], ["Ga", 0.1667, 0.3333, 0.3745], ["Ga", 0.3333, 0.6667, 0.3745], ["Ga", 0.3333, 0.1667, 0.3745], ["Ga", 0.5, 0.5, 0.3745], ["Ga", 0.6667, 0.8333, 0.3745], ["Ga", 0.5, 0.0, 0.3745], ["Ga", 0.6667, 0.3333, 0.3745], ["Ga", 0.8333, 0.6667, 0.3745], ["Ga", 0.8333, 0.1667, 0.3745], ["N", 0.1667, 0.6667, 0.3609], ["N", 0.3333, 1.0, 0.3609], ["N", 0.1667, 0.1667, 0.3609], ["N", 0.3333, 0.5, 0.3609], ["N", 0.5, 0.8333, 0.3609], ["N", 0.5, 0.3333, 0.3609], ["N", 0.6667, 0.6667, 0.3609], ["N", 0.8333, 1.0, 0.3609], ["N", 0.6667, 0.1667, 0.3609], ["N", 0.8333, 0.5, 0.3609], ["N", 0.0, 0.8333, 0.3609], ["N", 1.0, 0.3333, 0.3609], ["H", 0.3333, 1.0, 0.3393], ["H", 0.1667, 0.1667, 0.3393], ["H", 0.3333, 0.5, 0.3393], ["H", 0.5, 0.8333, 0.3393], ["H", 0.6667, 0.6667, 0.3393], ["H", 0.6667, 0.1667, 0.3393], ["H", 0.8333, 0.5, 0.3393], ["H", 0.0, 0.8333, 0.3393], ["H", 1.0, 0.3333, 0.3393], ["Ga", 0.9999, 0.5039, 0.9982], ["Ga", 0.1661, 0.8382, 0.9994], ["Ga", 0.9949, 0.0051, 0.0017], ["Ga", 0.1644, 0.3348, 0.0005], ["Ga", 0.3354, 0.6698, 0.9976], ["Ga", 0.3316, 0.1703, 0.0011], ["Ga", 0.4981, 0.502, 0.0015], ["Ga", 0.6679, 0.8375, 1.0], ["Ga", 0.5116, 0.0057, 0.0004], ["Ga", 0.665, 0.3378, 0.9985], ["Ga", 0.8356, 0.673, 0.9991], ["Ga", 0.8364, 0.1773, 0.0034], ["N", 0.1681, 0.6708, 0.0115], ["N", 0.3364, 0.0028, 0.0124], ["N", 0.1655, 0.1696, 0.0145], ["N", 0.3324, 0.5038, 0.0135], ["N", 0.4986, 0.8326, 0.0134], ["N", 0.4998, 0.3358, 0.0137], ["N", 0.6677, 0.6694, 0.0133], ["N", 0.8289, 0.0045, 0.015], ["N", 0.6682, 0.1766, 0.0148], ["N", 0.8344, 0.5039, 0.0125], ["N", 0.0008, 0.8382, 0.0136], ["N", 0.0056, 0.3446, 0.0148], ["Ga", 0.1671, 0.6668, 0.0539], ["Ga", 0.3339, 0.0, 0.0544], ["Ga", 0.1666, 0.1673, 0.0554], ["Ga", 0.3331, 0.5009, 0.0548], ["Ga", 0.4995, 0.8326, 0.0547], ["Ga", 0.5007, 0.3336, 0.055], ["Ga", 0.6674, 0.6673, 0.0548], ["Ga", 0.8323, 1.0, 0.0557], ["Ga", 0.6664, 0.1682, 0.0554], ["Ga", 0.8336, 0.5001, 0.0542], ["Ga", 0.0001, 0.8335, 0.0549], ["Ga", 0.0015, 0.3357, 0.0555], ["N", 0.0, 0.5, 0.0686], ["N", 0.1667, 0.8333, 0.0686], ["N", 0.0, 0.0, 0.0686], ["N", 0.1667, 0.3333, 0.0686], ["N", 0.3333, 0.6667, 0.0686], ["N", 0.3333, 0.1667, 0.0686], ["N", 0.5, 0.5, 0.0686], ["N", 0.6667, 0.8333, 0.0686], ["N", 0.5, 0.0, 0.0686], ["N", 0.6667, 0.3333, 0.0686], ["N", 0.8333, 0.6667, 0.0686], ["N", 0.8333, 0.1667, 0.0686], ["Ga", 0.0, 0.5, 0.1101], ["Ga", 0.1667, 0.8333, 0.1101], ["Ga", 0.0, 0.0, 0.1101], ["Ga", 0.1667, 0.3333, 0.1101], ["Ga", 0.3333, 0.6667, 0.1101], ["Ga", 0.3333, 0.1667, 0.1101], ["Ga", 0.5, 0.5, 0.1101], ["Ga", 0.6667, 0.8333, 0.1101], ["Ga", 0.5, 0.0, 0.1101], ["Ga", 0.6667, 0.3333, 0.1101], ["Ga", 0.8333, 0.6667, 0.1101], ["Ga", 0.8333, 0.1667, 0.1101], ["N", 0.1667, 0.6667, 0.1237], ["N", 0.3333, 1.0, 0.1237], ["N", 0.1667, 0.1667, 0.1237], ["N", 0.3333, 0.5, 0.1237], ["N", 0.5, 0.8333, 0.1237], ["N", 0.5, 0.3333, 0.1237], ["N", 0.6667, 0.6667, 0.1237], ["N", 0.8333, 1.0, 0.1237], ["N", 0.6667, 0.1667, 0.1237], ["N", 0.8333, 0.5, 0.1237], ["N", 0.0, 0.8333, 0.1237], ["N", 1.0, 0.3333, 0.1237], ["Ga", 0.1667, 0.6667, 0.1651], ["Ga", 0.3333, 1.0, 0.1651], ["Ga", 0.1667, 0.1667, 0.1651], ["Ga", 0.3333, 0.5, 0.1651], ["Ga", 0.5, 0.8333, 0.1651], ["Ga", 0.5, 0.3333, 0.1651], ["Ga", 0.6667, 0.6667, 0.1651], ["Ga", 0.8333, 1.0, 0.1651], ["Ga", 0.6667, 0.1667, 0.1651], ["Ga", 0.8333, 0.5, 0.1651], ["Ga", 0.0, 0.8333, 0.1651], ["Ga", 1.0, 0.3333, 0.1651], ["N", 0.0, 0.5, 0.1787], ["N", 0.1667, 0.8333, 0.1787], ["N", 0.0, 0.0, 0.1787], ["N", 0.1667, 0.3333, 0.1787], ["N", 0.3333, 0.6667, 0.1787], ["N", 0.3333, 0.1667, 0.1787], ["N", 0.5, 0.5, 0.1787], ["N", 0.6667, 0.8333, 0.1787], ["N", 0.5, 0.0, 0.1787], ["N", 0.6667, 0.3333, 0.1787], ["N", 0.8333, 0.6667, 0.1787], ["N", 0.8333, 0.1667, 0.1787], ["Ga", 0.0, 0.5, 0.2202], ["Ga", 0.1667, 0.8333, 0.2202], ["Ga", 0.0, 0.0, 0.2202], ["Ga", 0.1667, 0.3333, 0.2202], ["Ga", 0.3333, 0.6667, 0.2202], ["Ga", 0.3333, 0.1667, 0.2202], ["Ga", 0.5, 0.5, 0.2202], ["Ga", 0.6667, 0.8333, 0.2202], ["Ga", 0.5, 0.0, 0.2202], ["Ga", 0.6667, 0.3333, 0.2202], ["Ga", 0.8333, 0.6667, 0.2202], ["Ga", 0.8333, 0.1667, 0.2202], ["N", 0.1667, 0.6667, 0.2338], ["N", 0.3333, 1.0, 0.2338], ["N", 0.1667, 0.1667, 0.2338], ["N", 0.3333, 0.5, 0.2338], ["N", 0.5, 0.8333, 0.2338], ["N", 0.5, 0.3333, 0.2338], ["N", 0.6667, 0.6667, 0.2338], ["N", 0.8333, 1.0, 0.2338], ["N", 0.6667, 0.1667, 0.2338], ["N", 0.8333, 0.5, 0.2338], ["N", 0.0, 0.8333, 0.2338], ["N", 1.0, 0.3333, 0.2338], ["H", 0.3333, 1.0, 0.2554], ["H", 0.1667, 0.1667, 0.2554], ["H", 0.3333, 0.5, 0.2554], ["H", 0.5, 0.8333, 0.2554], ["H", 0.6667, 0.6667, 0.2554], ["H", 0.6667, 0.1667, 0.2554], ["H", 0.8333, 0.5, 0.2554], ["H", 0.0, 0.8333, 0.2554], ["H", 1.0, 0.3333, 0.2554], ["O", 0.8582, 0.3785, 0.7601], ["Zn", 0.6679, 0.5292, 0.9455], ["Zn", 0.3426, 0.9827, 0.6491], ["O", 0.3523, 0.6606, 0.6321], ["Y", 0.9352, 0.5855, 0.8636], ["O", 0.7294, 0.6101, 0.8592], ["O", 0.7652, 0.6245, 0.6873], ["Zn", 0.7878, 0.7374, 0.8245], ["O", 0.912, 0.879, 0.7939], ["O", 0.1831, 0.8376, 0.6323], ["O", 0.667, 0.358, 0.9585], ["O", 0.4089, 0.648, 0.8592], ["O", 0.0061, 0.5327, 0.6346], ["Y", 0.5059, 0.8794, 0.7244], ["Y", 0.5225, 0.8589, 0.8348], ["Zn", 0.8513, 0.5499, 0.7763], ["Y", 0.6546, 0.1593, 0.6646], ["O", 0.9027, 0.6074, 0.8164], ["Zn", 0.0584, 0.4266, 0.7624], ["Zn", 0.0318, 0.9818, 0.7107], ["O", 0.0739, 0.2762, 0.7421], ["Zn", 0.6656, 0.423, 0.838], ["O", 0.1711, 0.0487, 0.7454], ["O", 0.3387, 0.658, 0.957], ["O", 0.8619, 0.8955, 0.7347], ["O", 0.6877, 0.0465, 0.7495], ["O", 0.9741, 0.7245, 0.9005], ["Y", 0.3739, 0.0168, 0.9424], ["O", 0.011, 0.2309, 0.8545], ["O", 0.2046, 0.4691, 0.6804], ["Y", 0.6193, 0.1368, 0.8782], ["Y", 0.1671, 0.4886, 0.9342], ["Y", 0.2849, 0.4373, 0.7173], ["O", 0.9, 0.9096, 0.8497], ["Zn", 0.843, 0.0044, 0.6527], ["O", 0.8599, 0.2119, 0.9658], ["O", 0.5154, 0.9911, 0.6321], ["O", 0.4513, 0.0425, 0.844], ["O", 0.1636, 0.3212, 0.6331], ["Y", 0.8278, 0.7989, 0.8916], ["Y", 0.7925, 0.4543, 0.7105], ["Y", 0.5027, 0.8156, 0.6595], ["O", 0.9334, 0.0159, 0.9066], ["O", 0.3173, 0.8853, 0.7365], ["O", 0.1634, 0.7268, 0.8513], ["Y", 0.6786, 0.1949, 0.7801], ["Zn", 0.1902, 0.2186, 0.7638], ["Y", 0.6789, 0.6927, 0.7208], ["Zn", 0.3057, 0.9941, 0.7666], ["O", 0.3107, 0.2681, 0.696], ["O", 0.5438, 0.0223, 0.9625], ["O", 0.6791, 0.824, 0.6361], ["Zn", 0.0111, 0.8688, 0.7615], ["O", 0.2381, 0.5839, 0.746], ["O", 0.1692, 0.3395, 0.9615], ["O", 0.4731, 0.3414, 0.855], ["Zn", 0.1518, 0.6964, 0.7292], ["Zn", 0.9999, 0.686, 0.9406], ["O", 0.502, 0.4915, 0.6372], ["O", 0.7817, 0.3576, 0.8604], ["Y", 0.7398, 0.9073, 0.7784], ["O", 0.5797, 0.2832, 0.6914], ["O", 0.1999, 0.0739, 0.8534], ["O", 0.2099, 0.037, 0.9102], ["O", 0.8406, 0.6763, 0.9598], ["Zn", 0.1019, 0.9971, 0.9435], ["O", 0.0358, 0.7063, 0.7621], ["Y", 0.8657, 0.1385, 0.7178], ["Zn", 0.1114, 0.3177, 0.8198], ["Zn", 0.6867, 0.6501, 0.6509], ["Y", 0.1509, 0.7212, 0.8032], ["O", 0.075, 0.5005, 0.8901], ["O", 0.8467, 0.6767, 0.6315], ["O", 0.3201, 0.1678, 0.9616], ["O", 0.6203, 0.6382, 0.9131], ["O", 0.6656, 0.3201, 0.6346], ["O", 0.8464, 0.2944, 0.6928], ["Zn", 0.3275, 0.4913, 0.6491], ["Zn", 0.5315, 0.3705, 0.7642], ["O", 0.1487, 0.4839, 0.8016], ["Zn", 0.3272, 0.3302, 0.9449], ["O", 0.4908, 0.4965, 0.9618], ["O", 0.5621, 0.7505, 0.7533], ["O", 0.0128, 0.6064, 0.7001], ["O", 0.37, 0.779, 0.8005], ["Y", 0.3664, 0.1081, 0.7104], ["O", 0.2161, 0.9505, 0.8025], ["O", 0.8373, 0.1703, 0.636], ["O", 0.1795, 0.2004, 0.805], ["O", 0.8013, 0.2201, 0.9104], ["O", 0.3527, 0.1619, 0.6355], ["O", 0.9711, 0.014, 0.9638], ["O", 0.6134, 0.744, 0.8112], ["O", 0.675, 0.9828, 0.8687], ["Y", 0.0118, 0.721, 0.6611], ["O", 0.1506, 0.9564, 0.6849], ["O", 0.2871, 0.3792, 0.9059], ["O", 0.0022, 0.5143, 0.9567], ["O", 0.1621, 0.851, 0.9592], ["O", 0.9825, 0.1025, 0.6858], ["O", 0.4948, 0.6859, 0.6981], ["O", 0.3799, 0.4108, 0.7612], ["Y", 0.0107, 0.3746, 0.6584], ["Zn", 0.8115, 0.3287, 0.9443], ["Zn", 0.8377, 0.048, 0.8447], ["Y", 0.1681, 0.1486, 0.6591], ["Y", 0.2571, 0.9343, 0.8738], ["Zn", 0.0648, 0.9972, 0.8202], ["O", 0.7046, 0.5294, 0.7476], ["Y", 0.8044, 0.0388, 0.9397], ["Zn", 0.9267, 0.313, 0.8789], ["O", 0.6689, 0.8405, 0.9609], ["Zn", 0.2295, 0.6041, 0.866], ["Zn", 0.5189, 0.6778, 0.945], ["O", 0.9952, 0.9941, 0.6333], ["O", 0.6842, 0.9851, 0.689], ["O", 0.4829, 0.1699, 0.7553], ["Y", 0.1321, 0.1606, 0.8867], ["Y", 0.376, 0.1777, 0.8228], ["O", 0.4395, 0.9778, 0.6847], ["Y", 0.4837, 0.5151, 0.8779], ["Y", 0.3903, 0.6096, 0.7823], ["O", 0.5967, 0.3249, 0.802], ["O", 0.4342, 0.9913, 0.9012], ["Zn", 0.5197, 0.3354, 0.655], ["O", 0.7241, 0.0531, 0.8095]]}, "structure_after_r2scan": {"lattice_angstrom": [[9.567, 5.524, 0.0], [-9.567, 5.524, 0.0], [0.0, 0.0, 47.18]], "sites_fractional": [["Ga", 0.0018, 0.5042, 0.5961], ["Ga", 0.1691, 0.8313, 0.5935], ["Ga", 0.9972, 0.9944, 0.595], ["Ga", 0.1654, 0.3288, 0.5951], ["Ga", 0.3323, 0.6618, 0.5942], ["Ga", 0.3377, 0.1633, 0.5951], ["Ga", 0.4995, 0.4949, 0.5957], ["Ga", 0.6679, 0.8275, 0.5939], ["Ga", 0.5058, 0.9987, 0.5924], ["Ga", 0.67, 0.3325, 0.5961], ["Ga", 0.8369, 0.6653, 0.5934], ["Ga", 0.8362, 0.1696, 0.5958], ["N", 0.1686, 0.6649, 0.5806], ["N", 0.3373, 0.9991, 0.5807], ["N", 0.1683, 0.1623, 0.5821], ["N", 0.334, 0.4944, 0.5815], ["N", 0.5015, 0.8284, 0.5807], ["N", 0.5016, 0.3313, 0.5819], ["N", 0.6655, 0.6603, 0.5812], ["N", 0.8326, 0.9995, 0.5816], ["N", 0.6711, 0.1679, 0.5808], ["N", 0.8342, 0.4973, 0.581], ["N", 0.0027, 0.8332, 0.5804], ["N", 0.0023, 0.3355, 0.582], ["Ga", 0.1665, 0.6659, 0.5396], ["Ga", 0.3336, 0.0001, 0.5395], ["Ga", 0.167, 0.1661, 0.5403], ["Ga", 0.3336, 0.4991, 0.54], ["Ga", 0.5001, 0.8324, 0.5395], ["Ga", 0.5006, 0.3333, 0.5402], ["Ga", 0.6661, 0.6654, 0.5397], ["Ga", 0.8332, 0.0005, 0.54], ["Ga", 0.668, 0.1677, 0.5398], ["Ga", 0.8335, 0.4992, 0.5399], ["Ga", 0.0004, 0.8337, 0.5395], ["Ga", 0.0002, 0.3341, 0.5403], ["N", 0.0, 0.5, 0.5261], ["N", 0.1667, 0.8333, 0.5261], ["N", 0.0, 0.0, 0.5261], ["N", 0.1667, 0.3333, 0.5261], ["N", 0.3333, 0.6667, 0.5261], ["N", 0.3333, 0.1667, 0.5261], ["N", 0.5, 0.5, 0.5261], ["N", 0.6667, 0.8333, 0.5261], ["N", 0.5, 0.0, 0.5261], ["N", 0.6667, 0.3333, 0.5261], ["N", 0.8333, 0.6667, 0.5261], ["N", 0.8333, 0.1667, 0.5261], ["Ga", 0.0, 0.5, 0.4846], ["Ga", 0.1667, 0.8333, 0.4846], ["Ga", 0.0, 0.0, 0.4846], ["Ga", 0.1667, 0.3333, 0.4846], ["Ga", 0.3333, 0.6667, 0.4846], ["Ga", 0.3333, 0.1667, 0.4846], ["Ga", 0.5, 0.5, 0.4846], ["Ga", 0.6667, 0.8333, 0.4846], ["Ga", 0.5, 0.0, 0.4846], ["Ga", 0.6667, 0.3333, 0.4846], ["Ga", 0.8333, 0.6667, 0.4846], ["Ga", 0.8333, 0.1667, 0.4846], ["N", 0.1667, 0.6667, 0.471], ["N", 0.3333, 1.0, 0.471], ["N", 0.1667, 0.1667, 0.471], ["N", 0.3333, 0.5, 0.471], ["N", 0.5, 0.8333, 0.471], ["N", 0.5, 0.3333, 0.471], ["N", 0.6667, 0.6667, 0.471], ["N", 0.8333, 1.0, 0.471], ["N", 0.6667, 0.1667, 0.471], ["N", 0.8333, 0.5, 0.471], ["N", 0.0, 0.8333, 0.471], ["N", 1.0, 0.3333, 0.471], ["Ga", 0.1667, 0.6667, 0.4296], ["Ga", 0.3333, 1.0, 0.4296], ["Ga", 0.1667, 0.1667, 0.4296], ["Ga", 0.3333, 0.5, 0.4296], ["Ga", 0.5, 0.8333, 0.4296], ["Ga", 0.5, 0.3333, 0.4296], ["Ga", 0.6667, 0.6667, 0.4296], ["Ga", 0.8333, 1.0, 0.4296], ["Ga", 0.6667, 0.1667, 0.4296], ["Ga", 0.8333, 0.5, 0.4296], ["Ga", 0.0, 0.8333, 0.4296], ["Ga", 1.0, 0.3333, 0.4296], ["N", 0.0, 0.5, 0.416], ["N", 0.1667, 0.8333, 0.416], ["N", 0.0, 0.0, 0.416], ["N", 0.1667, 0.3333, 0.416], ["N", 0.3333, 0.6667, 0.416], ["N", 0.3333, 0.1667, 0.416], ["N", 0.5, 0.5, 0.416], ["N", 0.6667, 0.8333, 0.416], ["N", 0.5, 0.0, 0.416], ["N", 0.6667, 0.3333, 0.416], ["N", 0.8333, 0.6667, 0.416], ["N", 0.8333, 0.1667, 0.416], ["Ga", 0.0, 0.5, 0.3745], ["Ga", 0.1667, 0.8333, 0.3745], ["Ga", 0.0, 0.0, 0.3745], ["Ga", 0.1667, 0.3333, 0.3745], ["Ga", 0.3333, 0.6667, 0.3745], ["Ga", 0.3333, 0.1667, 0.3745], ["Ga", 0.5, 0.5, 0.3745], ["Ga", 0.6667, 0.8333, 0.3745], ["Ga", 0.5, 0.0, 0.3745], ["Ga", 0.6667, 0.3333, 0.3745], ["Ga", 0.8333, 0.6667, 0.3745], ["Ga", 0.8333, 0.1667, 0.3745], ["N", 0.1667, 0.6667, 0.3609], ["N", 0.3333, 1.0, 0.3609], ["N", 0.1667, 0.1667, 0.3609], ["N", 0.3333, 0.5, 0.3609], ["N", 0.5, 0.8333, 0.3609], ["N", 0.5, 0.3333, 0.3609], ["N", 0.6667, 0.6667, 0.3609], ["N", 0.8333, 1.0, 0.3609], ["N", 0.6667, 0.1667, 0.3609], ["N", 0.8333, 0.5, 0.3609], ["N", 0.0, 0.8333, 0.3609], ["N", 1.0, 0.3333, 0.3609], ["H", 0.3333, 1.0, 0.3393], ["H", 0.1667, 0.1667, 0.3393], ["H", 0.3333, 0.5, 0.3393], ["H", 0.5, 0.8333, 0.3393], ["H", 0.6667, 0.6667, 0.3393], ["H", 0.6667, 0.1667, 0.3393], ["H", 0.8333, 0.5, 0.3393], ["H", 0.0, 0.8333, 0.3393], ["H", 1.0, 0.3333, 0.3393], ["Ga", 0.9978, 0.5017, 0.9982], ["Ga", 0.1604, 0.8321, 0.9999], ["Ga", 0.9954, 0.0041, 0.0019], ["Ga", 0.1634, 0.3336, 0.0009], ["Ga", 0.3311, 0.6665, 0.9972], ["Ga", 0.3308, 0.1678, 0.0003], ["Ga", 0.4943, 0.4982, 0.0016], ["Ga", 0.6639, 0.8336, 1.0], ["Ga", 0.5099, 0.0069, 0.0001], ["Ga", 0.6647, 0.3389, 0.9991], ["Ga", 0.8323, 0.6709, 0.9987], ["Ga", 0.8361, 0.1744, 0.0022], ["N", 0.1662, 0.6681, 0.0121], ["N", 0.3333, 0.9991, 0.0121], ["N", 0.1656, 0.1683, 0.0144], ["N", 0.3306, 0.503, 0.0137], ["N", 0.4961, 0.8328, 0.0127], ["N", 0.4977, 0.3333, 0.0139], ["N", 0.6647, 0.6666, 0.0132], ["N", 0.8271, 0.0016, 0.0146], ["N", 0.6687, 0.1757, 0.0144], ["N", 0.8335, 0.5043, 0.0126], ["N", 0.9972, 0.8355, 0.0136], ["N", 0.0023, 0.3412, 0.0144], ["Ga", 0.167, 0.6663, 0.0541], ["Ga", 0.3334, 0.9996, 0.0543], ["Ga", 0.1669, 0.1672, 0.0554], ["Ga", 0.3328, 0.5009, 0.0549], ["Ga", 0.4989, 0.8326, 0.0544], ["Ga", 0.5002, 0.3332, 0.0551], ["Ga", 0.6671, 0.6669, 0.0548], ["Ga", 0.832, 0.9999, 0.0555], ["Ga", 0.6669, 0.1683, 0.0552], ["Ga", 0.8337, 0.5005, 0.0543], ["Ga", 0.9993, 0.833, 0.055], ["Ga", 0.0007, 0.3351, 0.0553], ["N", 0.0, 0.5, 0.0686], ["N", 0.1667, 0.8333, 0.0686], ["N", 0.0, 0.0, 0.0686], ["N", 0.1667, 0.3333, 0.0686], ["N", 0.3333, 0.6667, 0.0686], ["N", 0.3333, 0.1667, 0.0686], ["N", 0.5, 0.5, 0.0686], ["N", 0.6667, 0.8333, 0.0686], ["N", 0.5, 0.0, 0.0686], ["N", 0.6667, 0.3333, 0.0686], ["N", 0.8333, 0.6667, 0.0686], ["N", 0.8333, 0.1667, 0.0686], ["Ga", 0.0, 0.5, 0.1101], ["Ga", 0.1667, 0.8333, 0.1101], ["Ga", 0.0, 0.0, 0.1101], ["Ga", 0.1667, 0.3333, 0.1101], ["Ga", 0.3333, 0.6667, 0.1101], ["Ga", 0.3333, 0.1667, 0.1101], ["Ga", 0.5, 0.5, 0.1101], ["Ga", 0.6667, 0.8333, 0.1101], ["Ga", 0.5, 0.0, 0.1101], ["Ga", 0.6667, 0.3333, 0.1101], ["Ga", 0.8333, 0.6667, 0.1101], ["Ga", 0.8333, 0.1667, 0.1101], ["N", 0.1667, 0.6667, 0.1237], ["N", 0.3333, 1.0, 0.1237], ["N", 0.1667, 0.1667, 0.1237], ["N", 0.3333, 0.5, 0.1237], ["N", 0.5, 0.8333, 0.1237], ["N", 0.5, 0.3333, 0.1237], ["N", 0.6667, 0.6667, 0.1237], ["N", 0.8333, 1.0, 0.1237], ["N", 0.6667, 0.1667, 0.1237], ["N", 0.8333, 0.5, 0.1237], ["N", 0.0, 0.8333, 0.1237], ["N", 1.0, 0.3333, 0.1237], ["Ga", 0.1667, 0.6667, 0.1651], ["Ga", 0.3333, 1.0, 0.1651], ["Ga", 0.1667, 0.1667, 0.1651], ["Ga", 0.3333, 0.5, 0.1651], ["Ga", 0.5, 0.8333, 0.1651], ["Ga", 0.5, 0.3333, 0.1651], ["Ga", 0.6667, 0.6667, 0.1651], ["Ga", 0.8333, 1.0, 0.1651], ["Ga", 0.6667, 0.1667, 0.1651], ["Ga", 0.8333, 0.5, 0.1651], ["Ga", 0.0, 0.8333, 0.1651], ["Ga", 1.0, 0.3333, 0.1651], ["N", 0.0, 0.5, 0.1787], ["N", 0.1667, 0.8333, 0.1787], ["N", 0.0, 0.0, 0.1787], ["N", 0.1667, 0.3333, 0.1787], ["N", 0.3333, 0.6667, 0.1787], ["N", 0.3333, 0.1667, 0.1787], ["N", 0.5, 0.5, 0.1787], ["N", 0.6667, 0.8333, 0.1787], ["N", 0.5, 0.0, 0.1787], ["N", 0.6667, 0.3333, 0.1787], ["N", 0.8333, 0.6667, 0.1787], ["N", 0.8333, 0.1667, 0.1787], ["Ga", 0.0, 0.5, 0.2202], ["Ga", 0.1667, 0.8333, 0.2202], ["Ga", 0.0, 0.0, 0.2202], ["Ga", 0.1667, 0.3333, 0.2202], ["Ga", 0.3333, 0.6667, 0.2202], ["Ga", 0.3333, 0.1667, 0.2202], ["Ga", 0.5, 0.5, 0.2202], ["Ga", 0.6667, 0.8333, 0.2202], ["Ga", 0.5, 0.0, 0.2202], ["Ga", 0.6667, 0.3333, 0.2202], ["Ga", 0.8333, 0.6667, 0.2202], ["Ga", 0.8333, 0.1667, 0.2202], ["N", 0.1667, 0.6667, 0.2338], ["N", 0.3333, 1.0, 0.2338], ["N", 0.1667, 0.1667, 0.2338], ["N", 0.3333, 0.5, 0.2338], ["N", 0.5, 0.8333, 0.2338], ["N", 0.5, 0.3333, 0.2338], ["N", 0.6667, 0.6667, 0.2338], ["N", 0.8333, 1.0, 0.2338], ["N", 0.6667, 0.1667, 0.2338], ["N", 0.8333, 0.5, 0.2338], ["N", 0.0, 0.8333, 0.2338], ["N", 1.0, 0.3333, 0.2338], ["H", 0.3333, 1.0, 0.2554], ["H", 0.1667, 0.1667, 0.2554], ["H", 0.3333, 0.5, 0.2554], ["H", 0.5, 0.8333, 0.2554], ["H", 0.6667, 0.6667, 0.2554], ["H", 0.6667, 0.1667, 0.2554], ["H", 0.8333, 0.5, 0.2554], ["H", 0.0, 0.8333, 0.2554], ["H", 1.0, 0.3333, 0.2554], ["O", 0.8216, 0.3387, 0.7629], ["Zn", 0.6557, 0.5174, 0.9454], ["Zn", 0.3403, 0.9765, 0.6484], ["O", 0.3429, 0.6518, 0.6328], ["Y", 0.8954, 0.5338, 0.8627], ["O", 0.6903, 0.5535, 0.8601], ["O", 0.7464, 0.5974, 0.6872], ["Zn", 0.7502, 0.681, 0.8226], ["O", 0.8801, 0.8378, 0.7916], ["O", 0.1769, 0.8339, 0.6322], ["O", 0.6622, 0.3537, 0.9592], ["O", 0.3677, 0.5913, 0.8572], ["O", 0.0061, 0.5267, 0.6349], ["Y", 0.4734, 0.841, 0.7244], ["Y", 0.4813, 0.8016, 0.8338], ["Zn", 0.8134, 0.5107, 0.7766], ["Y", 0.6563, 0.157, 0.6633], ["O", 0.8653, 0.5725, 0.816], ["Zn", 0.0159, 0.376, 0.7673], ["Zn", 0.0202, 0.9691, 0.7108], ["O", 0.0178, 0.2125, 0.751], ["Zn", 0.6128, 0.3615, 0.8408], ["O", 0.1445, 0.0143, 0.7457], ["O", 0.3278, 0.6485, 0.9567], ["O", 0.8366, 0.8652, 0.7317], ["O", 0.6555, 0.006, 0.7485], ["O", 0.9603, 0.6946, 0.8983], ["Y", 0.3478, 0.9919, 0.9423], ["O", 0.9708, 0.1781, 0.8567], ["O", 0.2104, 0.4594, 0.6846], ["Y", 0.5768, 0.0715, 0.8779], ["Y", 0.1479, 0.4724, 0.9345], ["Y", 0.2085, 0.3401, 0.7192], ["O", 0.8528, 0.8533, 0.8475], ["Zn", 0.8262, 0.9985, 0.6498], ["O", 0.85, 0.1958, 0.9639], ["O", 0.5131, 0.9922, 0.6313], ["O", 0.4074, 0.9774, 0.8448], ["O", 0.1626, 0.3212, 0.6345], ["Y", 0.8017, 0.761, 0.89], ["Y", 0.7748, 0.4318, 0.7109], ["Y", 0.5028, 0.8149, 0.6574], ["O", 0.9232, 0.9753, 0.906], ["O", 0.2818, 0.8354, 0.7352], ["O", 0.1215, 0.6713, 0.8494], ["Y", 0.6442, 0.1511, 0.7805], ["Zn", 0.1504, 0.1648, 0.7693], ["Y", 0.6503, 0.6598, 0.7195], ["Zn", 0.2727, 0.9506, 0.7644], ["O", 0.316, 0.251, 0.6948], ["O", 0.541, 0.0376, 0.9615], ["O", 0.6718, 0.8121, 0.6337], ["Zn", 0.9785, 0.8274, 0.7591], ["O", 0.1895, 0.521, 0.7477], ["O", 0.1635, 0.3335, 0.9621], ["O", 0.4184, 0.2822, 0.8573], ["Zn", 0.121, 0.6428, 0.7293], ["Zn", 0.9811, 0.6588, 0.9406], ["O", 0.4972, 0.4853, 0.6375], ["O", 0.7391, 0.3037, 0.8612], ["Y", 0.7061, 0.8645, 0.7779], ["O", 0.5722, 0.2647, 0.6913], ["O", 0.1526, 0.0005, 0.854], ["O", 0.1952, 0.008, 0.9105], ["O", 0.8305, 0.6707, 0.9589], ["Zn", 0.0675, 0.9539, 0.9411], ["O", 0.9975, 0.6612, 0.7602], ["Y", 0.8397, 0.1062, 0.718], ["Zn", 0.074, 0.2703, 0.8227], ["Zn", 0.6822, 0.6421, 0.6506], ["Y", 0.1177, 0.6786, 0.8019], ["O", 0.0383, 0.451, 0.8891], ["O", 0.8459, 0.6751, 0.6317], ["O", 0.3215, 0.1602, 0.9611], ["O", 0.5985, 0.6142, 0.9124], ["O", 0.6603, 0.3186, 0.6347], ["O", 0.8367, 0.2773, 0.6947], ["Zn", 0.3279, 0.4891, 0.6521], ["Zn", 0.496, 0.326, 0.765], ["O", 0.1118, 0.44, 0.8062], ["Zn", 0.3145, 0.3147, 0.9451], ["O", 0.4807, 0.486, 0.9621], ["O", 0.5268, 0.7067, 0.7524], ["O", 0.9981, 0.5708, 0.6968], ["O", 0.3347, 0.7305, 0.7985], ["Y", 0.3571, 0.0857, 0.7094], ["O", 0.1839, 0.906, 0.8005], ["O", 0.8429, 0.1801, 0.6355], ["O", 0.1434, 0.1511, 0.8097], ["O", 0.7505, 0.1541, 0.9102], ["O", 0.3469, 0.1549, 0.6356], ["O", 0.9712, 0.0084, 0.964], ["O", 0.5787, 0.6926, 0.8096], ["O", 0.6351, 0.9199, 0.868], ["Y", 0.0072, 0.7077, 0.6609], ["O", 0.1386, 0.9441, 0.6844], ["O", 0.2664, 0.3451, 0.9058], ["O", 0.0101, 0.5168, 0.9583], ["O", 0.1434, 0.8331, 0.9597], ["O", 0.0259, 0.1439, 0.6942], ["O", 0.5077, 0.7021, 0.695], ["O", 0.3347, 0.3535, 0.7617], ["Y", 0.0138, 0.3801, 0.6624], ["Zn", 0.706, 0.2194, 0.9459], ["Zn", 0.8002, 0.9998, 0.8444], ["Y", 0.1622, 0.1407, 0.6588], ["Y", 0.2097, 0.8672, 0.8767], ["Zn", 0.0222, 0.941, 0.8206], ["O", 0.6676, 0.4873, 0.7479], ["Y", 0.8046, 0.0155, 0.9393], ["Zn", 0.886, 0.2628, 0.8813], ["O", 0.6548, 0.8289, 0.9608], ["Zn", 0.1807, 0.5369, 0.8605], ["Zn", 0.5048, 0.6632, 0.9444], ["O", 0.9835, 0.9954, 0.634], ["O", 0.7051, 0.9877, 0.6817], ["O", 0.454, 0.1266, 0.7544], ["Y", 0.123, 0.1282, 0.8854], ["Y", 0.3334, 0.1129, 0.8245], ["O", 0.4378, 0.9627, 0.6847], ["Y", 0.4549, 0.4752, 0.8782], ["Y", 0.3561, 0.5603, 0.7806], ["O", 0.5496, 0.2697, 0.8036], ["O", 0.3951, 0.9333, 0.9025], ["Zn", 0.5112, 0.3269, 0.6561], ["O", 0.6865, 0.0052, 0.8091]]}, "definitions": "The barrier for holes is the channel's valence edge less the insulator's, and that for electrons is the insulator's conduction edge less the channel's. By our own rule, the glass's valence edge passes over one filled level for every 20 anions, which in oxides usually puts it 0.2 to 0.7 eV under the highest, and with nitrogen can put it further. Its conduction edge passes over up to as many empty levels that are spread over fewer than ten atoms.", "run_times": ["r²SCAN and HSE06 on the channel's crystal (4 atoms): 11 s on 16 vCPUs (Intel Xeon).", "melt, quench and vibrations of the glass with PET-MAD, 6 runs (117 atoms): 1,657 to 2,624 s each on 4 vCPUs (AMD EPYC).", "r²SCAN relaxation of the glass in the DFT code, 6 runs (117 atoms): 136 to 1,255 s each on 16 vCPUs (AMD EPYC, Intel Xeon).", "levels of the glass in the DFT code, once with HSE06 and twice with dielectric-dependent PBE0, 6 runs (117 atoms): 314 to 1,320 s each on 16 vCPUs (AMD EPYC, Intel Xeon).", "melt and quench of the insulator on the channel with PET-MAD, 10 runs (294 atoms): 1,247 to 6,400 s each on 16 vCPUs (AMD EPYC, Intel Xeon).", "r²SCAN relaxation of the stack in the DFT code, 10 runs (384 atoms): 388 to 863 s each on 16 vCPUs (Intel Xeon)."]}